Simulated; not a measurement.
{"formula": "GeN2", "space_group": "Pa-3", "property": "refractive index and optical absorption", "method": {"name": "r²SCAN by independent particles, moved to HSE06's gap, without excitons, local fields, phonons or spin–orbit coupling", "program": "dft", "known_error": "In our tests on 54 crystals with direct gaps over 1.2 eV, it missed the refractive index measured below the gap by 3% on average, while Abbe numbers were about a quarter too high, and absorption near the edge was often only half the measured."}, "notes": ["The onsets share the error of HSE06's gap. In our tests on 150 semiconductors to which it gave 1 to 4 eV, HSE06 missed the measured gap by 0.3 eV on average, and was up to about 1 eV too narrow in ionic ones.", "Coordinates of k are in the reciprocal axes of the conventional cell.", "The remaining notes are on the crystal's structure and ground state.", "The gap in r²SCAN is typically 20 to 30% too narrow, by our tests."], "structure": {"cell": {"a": 4.678}, "sites": [["Ge", "4a", 0, 0, 0], ["N", "8c", 0.4103, 0.4103, 0.4103]], "relaxed_in": "r²SCAN", "starting_structure": "a calculated one from the Open Quantum Materials Database"}, "values": {"refractive_index_at_long_wavelengths": 2.46, "electronic_permittivity": 6.03, "refractive_index_at_589_nm": 2.52, "abbe_number": 33, "onset_of_direct_absorption_at_1_per_μm_eV": 4.41, "onset_above_band_gap_eV": 0.55, "onset_of_direct_absorption_at_10_per_μm_eV": 4.89, "direct_absorption_at_589_nm_per_μm": 0, "efficiency_of_an_ideal_solar_cell_0.5_μm_thick_by_direct_absorption_percent": 0.0}, "ground_state": {"method": "r²SCAN", "program": "dft", "energy_above_hull_meV_per_atom": 325, "magnetic_order": "none"}, "notes_on_the_results": {"notes": ["Every transition is moved up by 0.95 eV, which makes the least direct gap 4.38 eV, as in HSE06. The band gap in HSE06 is 3.86 eV, and without phonons nothing is absorbed between the two.", "The transition across r²SCAN's least direct gap, at a point near k = (0.2, 0, 0), is weak: its Kane energy 2|p|²/m is 0.01 eV, as a mean over polarisations. No transition at that point up to 3.0 eV higher has a mean Kane energy of 1 eV.", "Up to 11 eV, the mean ε₂, smoothed, has a peak of 11 at 7.7 eV."]}, "run_times": {"this_property": ["HSE06 single point with band energies, 2 runs (12 atoms, 5×5×5 k-mesh): 14 s (bands at 2 k-points) and 18 s (bands at 1 k-point) on 16 vCPUs (AMD EPYC).", "r²SCAN single point with independent-particle optics, 2 runs (12 atoms, 250 k-points): 3 s (1 k-point for the optics, 17 empty bands) and 60 s (28 empty bands) on 4 vCPUs (AMD EPYC).", "Together these used 13 vCPU-minutes."]}}